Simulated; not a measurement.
{"title": "A matched pair for the selective deposition of Ru: Ru(EtCp)(dmpd), with Hacac as the inhibitor, on Ru(0001) and on SiOCH", "precursor": "Ru(EtCp)(dmpd) [(2,4-dimethylpentadienyl)(ethylcyclopentadienyl)ruthenium]", "inhibitor": "Hacac [acetylacetone (enol)]", "co-reactant": "H₂ [hydrogen]", "series": ["Selective deposition: each precursor, after Hacac [acetylacetone (enol)], on two surfaces. The first is bare Ru(0001), and the second is methylated amorphous SiO₂ (a model of SiOCH), with 2.8 Si–CH₃ and 1.4 OH per nm²", "Selective deposition: Ru(EtCp)(dmpd) [(2,4-dimethylpentadienyl)(ethylcyclopentadienyl)ruthenium], after each inhibitor, on two surfaces. The first is bare Ru(0001), and the second is methylated amorphous SiO₂ (a model of SiOCH), with 2.8 Si–CH₃ and 1.4 OH per nm²"], "method": "Plane-wave PAW DFT, on periodic slabs. Learned potentials quenched any glass and proposed the poses and paths, and r²SCAN+rVV10 refined the lowest, so it gives the structures, bond lengths and charges. The other functionals' energies are single points on those structures, with hybrids only where the slab has a gap. A lower pose or path may exist, and only a few sorts of first reaction were searched. On a layer those were up to three sorts at what is left of the surface, and one attack on the inhibitor.", "known_errors": "Such calculations failed our test of whether they predict a measured selectivity. A kinetic rule, which we fixed beforehand, turned their energies into a call of growth on one surface, on the other, or with no selectivity. It was right for 22 of 50 published cases (44%), where always saying “no selectivity” is right for 25. Of the 25 selective cases it got 6 and had 3 backwards, and it called 9 of the other 25 selective. Where all the functionals agreed it was right for 19 of 38. On 24 further cases it got 11, as does that same guess. This tests the slabs, the energies and that rule together, and says nothing of any one energy's accuracy. The simpler comparisons of rates that are given here weren't tested themselves, and neither they nor the methods' agreement should be read as a forecast of whether or where a film grows. Each surface is one small, ideal patch, which is taken to stay as it is. A rate is that of the most reactive site that was found, however scarce, so a face with few such sites can seem as reactive as one with many. Steps, grain boundaries, dirt, later reactions, the precursor's decomposition in the gas and the growth of nuclei are left out, so a ratio of first steps' rates isn't a film's selectivity. This method's transition states missed our check against measurements: r²SCAN+rVV10 put 18 of 19, mostly of small molecules on silicon and metals, lower against the gas than experiments do, and was off by 0.38 eV on average (76% of their mean size, or 3.7 decades in a rate at 250 °C), and rev-vdW-DF2 by 0.30 eV (59%). A second check judged r²SCAN+rVV10's mean errors by pass marks that we fixed beforehand. Its measurements are mostly of small molecules, and its desorptions mostly of weakly bound ones, near 200 K. The 55 free-energy barriers to desorption from metals were 22% off, mostly too high, which passes, but is no better than guessing one value for all (rev-vdW-DF2 was 30% off, mostly too low, and misses). Without Au and Ag r²SCAN+rVV10's error is 32%, which would miss. The 31 on bare oxides and graphite were 18% off, which passes (rev-vdW-DF2 was 29% off, and misses). The 20 prefactors of desorption were 1.5 decades off, mostly too high, which only just passes, but is no better than guessing one value for all. The 16 free-energy barriers to a first reaction on metals were 26% off, mostly too low, which misses (rev-vdW-DF2 was 26% off, mostly too low, and misses). The 14 free-energy barriers to a layer's decomposition on metals were 51% off, mostly too high, which misses, and is no better than guessing one value for all (rev-vdW-DF2 was 50% off, and misses). The worst was four times too high, in a perfect layer that left its fragments no free site, and 3 more layers gave no value. The 10 chances that a precursor reacts at a collision were 4.2 decades off, too high in 8, which misses, and is no better than guessing one value for all (rev-vdW-DF2 was 4.0 decades off, too high in 8, and misses). About half of those references are our estimates from the dose that saturates a face, whereas the calculation is for its best site. The 12 chances that H₂ or CH₄ reacts at a collision with a metal were 1.6 decades off, too high in 12, which passes (rev-vdW-DF2 was 1.0 decades off, too high in 10, and passes). The 43 full layers' densities were 27% off, which misses. On metals the outcome was right for 42 of 43 molecules that react on heating, and 18 of 27 that leave whole, which misses. Another 5 of its slowest cases hadn't ended. No rate was checked for a precursor of Mo, Ru or Hf, on a native oxide, or for any precursor on a layer. The SiOCH slab may not be in its lowest form. ", "definitions": "Energies are electronic ones, in eV, with no zero-point term. A binding energy, a top and a reaction energy count from the surface and the molecule apart, and are negative where they lie lower. A reaction's top is its highest saddle, or what stands in for one, and its products may lie higher still. Its barrier is that top above the whole molecule's bound state, as it's given. No barrier was searched between that state and the gas or a path's start, so the desorption barrier is taken as the binding's size. A reaction's values are those of the site where its path was followed, and its product may lie lower at another. A table of the fastest reaction's rates takes each method's own fastest at each temperature. But on a layer each reaction's way in from the gas was followed too, and gives the top where it's the harder step. A layer's loss counts from the intact layer, with any co-reactant apart. It's that of one of the better-held molecules, so a weaker one may go sooner, and the last ones later. A method that has no value for it is given r²SCAN+rVV10's in the fates. Those and the uptakes are a freshly dosed layer's, before any co-reactant. A star marks what is bound to the surface, and ·H a molecule or ligand that has taken up a hydrogen.", "rates": {"about": "Rates are by transition-state theory, from each named method's energies on r²SCAN+rVV10's structures, with a value for each temperature. The spread is the range of the methods' logarithms. rev-vdW-DF2 and optB88-vdW are close kin, so their agreement shows little. Gases are ideal, with their translation, rigid rotation, symmetry number and spin. Calculated vibrations are r²SCAN+rVV10's harmonic ones, of the whole molecule and of the surface's light atoms that it engages. A small imaginary one counts as real, and any under 50 cm⁻¹ is raised to that. Estimated vibrations come from a rule of ours, which turns a gas's rigid motions into soft vibrations and is fitted to calculated ones, so their prefactors are only typical ones. On 919 calculated states, most of them outside that fit, it misses the free energy's thermal part by 12% on average (about 13-fold in a rate at 280 °C), and by far more with bulky ligands, so it's shifted to match a like calculated state where there is one. For a bulky precursor that is bonded or reacting on an insulator's layer, that shift instead comes from fits of ours to how tightly its structure is held, made on about 4,000 calculated states. With each face left out in turn, they miss those states' thermal part by 5% on average (about threefold in a rate at 250 °C). They're less sure in the most crowded states, and at a top that is no saddle. On a conductor's layer the same fits are used, and are less sure, since they were made on insulators. They're corrected there by half of their mean miss on the clean face, for that precursor or else for others. Every site is taken to cover 0.2 nm², to match the calculated one, to ignore its neighbours and to trap each molecule that strikes it while it's empty. Desorption follows from that by detailed balance. “At once” marks a constant over kT/h, about 10¹³ s⁻¹, where this theory fails and no spread is given. A reaction's rate is how fast an unreacted site is converted for good, if that were its only reaction. A product can fall back until its by-product leaves, or until a further step uses it up, which is assumed to take a second. Only the time that a site spends unreacted is counted, so a rate can exceed that step's. A layer's group that leaves as a molecule counts as lost only once it's in the gas. An H atom that splits off an arriving molecule on a metal is assumed not to return. The rate includes the wait for a molecule, so it can't exceed the collisions, and methods that all reach that limit may still differ on the barrier. Tunnelling, other conformers and a weakly bound molecule's free gliding are left out, so the spread isn't the whole error. These are single steps on an ideal face, and not rates of growth.", "celsius": [150, 250, 350], "pressures_Pa": {"precursor": 10, "inhibitor": 100, "co-reactant": 100}}, "surfaces": {"Ru(0001)": {"is": "bare Ru(0001)", "work_function_eV": {"r²SCAN+rVV10": 5.15}}, "SiOCH": {"is": "methylated amorphous SiO₂ (a model of SiOCH), with 2.8 Si–CH₃ and 1.4 OH per nm²", "note": "This is one patch of 1.5 nm² of one glass, whose sites differ from each other and from other patches'. It has strained small rings, and hollows about 5 Å deep. Its methyls are all on top, where a real low-k film also has them inside, and often pores.", "slab's_band_edges_from_the_vacuum_eV": {"r²SCAN+rVV10": {"highest_filled": -7.73, "lowest_empty": -1.43}, "HSE06-D3(BJ)": {"highest_filled": -8.57, "lowest_empty": -1.24}}}}, "precursor_on_the_clean_surfaces": {"Ru(0001)": {"cell": "1.01 nm², 64 atoms before the gas, 3×3 k-points and 510 eV", "doubts": ["Some of these results are doubtful; see the notes after them."], "whole_molecule": {"shortest_distances_Å": {"its Ru to the face's Ru": 2.6, "its C to the face's Ru": 2.1}, "its_most_stretched_bond": "Ru–C, by 100%", "bader_charge_of_the_bound_molecule_e": -0.73, "binding_energy_eV": {"r²SCAN+rVV10": -3.23, "rev-vdW-DF2": -2.71, "optB88-vdW": -2.52, "spread": "0.71 eV (22%)"}, "vibrations": "calculated", "desorption": {"log10_prefactor_per_second_at_250_C": 19.5, "log10_rate_constant_per_second": {"r²SCAN+rVV10": [-21.1, -13.4, -8.1], "rev-vdW-DF2": [-14.9, -8.3, -3.9], "optB88-vdW": [-12.7, -6.5, -2.3], "spread": [8.4, 6.9, 5.8]}}}, "fastest_reaction_by_r²SCAN+rVV10_at_250_C": {"equation": "Ru(EtCp)(dmpd) → C₁₄H₁₉Ru* + H*, by C–H scission", "doubts": ["Its top is the highest structure on the lowest way through all that DFT's search calculated, and may be no true saddle.", "Some of these results are doubtful; see the notes after them."], "sort": "scission of one of its C–H bonds", "lengths_at_its_top_Å": {"C–H, parting": 1.54}, "bader_charge_of_the_gas's_atoms_at_its_end_e": -1.09, "barrier_eV": {"r²SCAN+rVV10": 0.22, "rev-vdW-DF2": 0.22, "optB88-vdW": 0.28, "spread": "0.06 eV (27%)"}, "top_eV": {"r²SCAN+rVV10": -3.01, "rev-vdW-DF2": -2.49, "optB88-vdW": -2.24, "spread": "0.77 eV (26%)"}, "reaction_energy_eV": {"r²SCAN+rVV10": -3.53, "rev-vdW-DF2": -2.98, "optB88-vdW": -2.74, "spread": "0.79 eV (22%)"}, "vibrations": "calculated", "log10_prefactor_per_second_at_250_C": 13.0, "notes_on_the_results": {"doubts": ["An approximate top stands in for its transition state, so its rate is rough."]}}, "log10_rate_of_the_fastest_reaction_per_site_per_second": {"r²SCAN+rVV10": [4.2, 4.1, 4.1], "rev-vdW-DF2": [4.2, 4.1, 4.1], "optB88-vdW": [4.2, 4.1, 4.1], "spread": [0.0, 0.0, 0.0]}, "notes_on_the_results": {"doubts": ["The bound molecule comes within 2.5 Å of its periodic image, so its energy includes that contact.", "The bound molecule has a bond far longer than in the gas (Ru–C, by 100%), so it's only loosely called whole. Its binding, and the barriers that count from it, are those of a molecule that has already opened or partly come apart."]}}}, "inhibitor_on_the_clean_surfaces": {"Ru(0001)": {"cell": "1.01 nm², 64 atoms before the gas, 3×3 k-points and 540 eV", "whole_molecule": {"shortest_distances_Å": {"its C to the face's Ru": 2.18, "its O to the face's Ru": 2.11, "its H to the face's Ru": 1.83}, "its_most_stretched_bond": "C–H, by 9%", "bader_charge_of_the_bound_molecule_e": -0.6, "binding_energy_eV": {"r²SCAN+rVV10": -2.17, "rev-vdW-DF2": -1.67, "optB88-vdW": -1.52, "spread": "0.65 eV (30%)"}, "vibrations": "calculated", "desorption": {"log10_prefactor_per_second_at_250_C": 20.0, "log10_rate_constant_per_second": {"r²SCAN+rVV10": [-6.1, -1.1, 2.3], "rev-vdW-DF2": [-0.2, 3.7, 6.3], "optB88-vdW": [1.5, 5.1, 7.5], "spread": [7.6, 6.2, 5.2]}}}, "fastest_reaction_by_r²SCAN+rVV10_at_250_C": {"equation": "Hacac → C₅H₇O₂* + H*, by C–H scission", "doubts": ["Some of these results are doubtful; see the notes after them."], "sort": "scission of one of its C–H bonds", "lengths_at_its_top_Å": {"C–H, parting": 1.39}, "bader_charge_of_the_gas's_atoms_at_its_end_e": -1.01, "barrier_eV": {"r²SCAN+rVV10": 0.03, "rev-vdW-DF2": 0.03, "optB88-vdW": 0.06, "spread": "0.03 eV"}, "reaction_energy_eV": {"r²SCAN+rVV10": -3.0, "rev-vdW-DF2": -2.44, "optB88-vdW": -2.28, "spread": "0.72 eV (24%)"}, "vibrations": "calculated", "notes_on_the_results": {"doubts": ["Its reaction energy is that of a lower form of the product, to which no way was calculated."]}}, "log10_rate_of_the_fastest_reaction_per_site_per_second": {"r²SCAN+rVV10": [5.4, 5.4, 5.3], "rev-vdW-DF2": [5.4, 5.4, 5.3], "optB88-vdW": [5.4, 5.4, 5.3], "spread": [0.0, 0.0, 0.0]}, "other_reactions": [{"equation": "Hacac → acac* + H*, by O–H scission", "doubts": ["Some of these results are doubtful; see the notes after them."], "r²SCAN+rVV10": {"reaction_energy_eV": -2.68}, "notes_on_the_results": {"doubts": ["Its reaction energy is that of a lower form of the product, to which no way was calculated."]}}]}, "SiOCH": {"cell": "1.45 nm², 109 atoms before the gas, 1×1 k-points and 540 eV", "whole_molecule": {"shortest_distances_Å": {"its O to the face's H": 1.67}, "bader_charge_of_the_bound_molecule_e": 0.04, "binding_energy_eV": {"r²SCAN+rVV10": -0.84, "rev-vdW-DF2": -0.79, "optB88-vdW": -1.01, "HSE06-D3(BJ)": -0.89, "ωB97M-V": -0.87, "spread": "0.22 eV (26%)"}, "vibrations": "calculated", "desorption": {"log10_prefactor_per_second_at_250_C": 17.5, "log10_rate_constant_per_second": {"r²SCAN+rVV10": [8.8, 10.5, 11.6], "rev-vdW-DF2": [9.4, 11.0, 12.0], "optB88-vdW": [6.8, 8.9, 10.3], "HSE06-D3(BJ)": [8.2, 10.0, 11.2], "ωB97M-V": [8.5, 10.2, 11.4], "spread": [2.6, 2.1, 1.7]}}}, "fastest_reaction_by_r²SCAN+rVV10_at_250_C": {"equation": "OH* + Hacac → acac* + H₂O", "doubts": ["Its top is the highest structure on the lowest way through all that DFT's search calculated, and may be no true saddle.", "Some of these results are doubtful; see the notes after them."], "sort": "condensation of its O–H with the face's O–H group", "lengths_at_its_top_Å": {"O–H, parting": 2.33, "Si–O, parting": 2.37, "H–O, forming": 0.98, "Si–O, forming": 1.65}, "barrier_eV": {"r²SCAN+rVV10": 1.14, "rev-vdW-DF2": 1.24, "optB88-vdW": 1.19, "HSE06-D3(BJ)": 1.22, "ωB97M-V": 1.07, "spread": "0.17 eV (15%)"}, "reaction_energy_with_the_by_product_in_the_gas_eV": {"r²SCAN+rVV10": 0.31, "rev-vdW-DF2": 0.36, "optB88-vdW": 0.1, "HSE06-D3(BJ)": 0.22, "ωB97M-V": 0.09, "spread": "0.27 eV (87%)"}, "the_same_with_the_product_settled_to_a_lower_form_which_the_rates_do_not_use_eV": {"r²SCAN+rVV10": 0.0, "rev-vdW-DF2": 0.05, "optB88-vdW": -0.13, "HSE06-D3(BJ)": -0.03, "ωB97M-V": -0.12, "spread": "0.18 eV"}, "desorption_barrier_of_the_by_product_eV": {"r²SCAN+rVV10": 0.28, "rev-vdW-DF2": 0.21, "optB88-vdW": 0.26, "HSE06-D3(BJ)": 0.23, "ωB97M-V": 0.26, "spread": "0.07 eV (25%)"}, "vibrations": "calculated", "log10_prefactor_per_second_at_250_C": 11.7, "notes_on_the_results": {"doubts": ["An approximate top stands in for its transition state, so its rate is rough."]}}, "log10_rate_of_the_fastest_reaction_per_site_per_second": {"r²SCAN+rVV10": [-5.6, -4.7, -4.0], "rev-vdW-DF2": [-7.5, -6.2, -5.3], "optB88-vdW": [-4.3, -3.6, -3.1], "HSE06-D3(BJ)": [-6.1, -5.0, -4.3], "ωB97M-V": [-4.4, -3.7, -3.2], "spread": [3.2, 2.6, 2.2]}, "other_reactions": [{"equation": "Hacac → acac* + H*, by O–H scission, opening one of the face's Si–O bonds", "r²SCAN+rVV10": {"reaction_energy_eV": -1.02}, "notes_on_the_results": {"doubts": ["A path with a saddle 0.10 eV lower was passed over, for its poorer product or its other stages."]}}]}}, "inhibitor_layers": {"Ru(0001)": {"form": "a layer of C₅H₇O₂ from Hacac, held by C–Ru and O–Ru bonds (Hacac → C₅H₇O₂* + ½ H₂)", "molecules_in_the_cell": 4, "molecules_per_nm2": 2.5, "height_Å": 4.5, "bonds_to_the_face": {"C–Ru": {"for_each_molecule": 3.0, "mean_Å": 2.25}, "O–Ru": {"for_each_molecule": 1.8, "mean_Å": 2.17}}, "share_of_the_face_hidden_from_above": 0.89, "widest_opening_from_above_Å": 1.5, "widest_opening_with_one_missing_Å": 3.9, "energy_of_adding_the_first_eV": {"r²SCAN+rVV10": -2.35, "rev-vdW-DF2": -1.91, "optB88-vdW": -1.8, "spread": "0.55 eV (23%)"}}, "SiOCH": {"form": "a layer of C₅H₇O₂ from Hacac, held by O–Si bonds, in place of some of the face's OH (Hacac + OH* → C₅H₇O₂* + H₂O)", "doubts": ["Some of these results are doubtful; see the notes after them."], "molecules_in_the_cell": 1, "molecules_per_nm2": 0.7, "height_Å": 2.1, "bonds_to_the_face": {"O–Si": {"for_each_molecule": 2.0, "mean_Å": 1.8}}, "share_of_the_face_hidden_from_above": 0.25, "widest_opening_from_above_Å": 8.6, "face's_protons_left_in_the_cell": {"O–H": 1}, "energy_of_adding_the_first_eV": {"r²SCAN+rVV10": 0.0, "rev-vdW-DF2": 0.04, "optB88-vdW": -0.14, "HSE06-D3(BJ)": -0.03, "ωB97M-V": -0.12, "spread": "0.18 eV"}, "notes_on_the_results": {"doubts": ["By r²SCAN+rVV10 this form wouldn't be taken up in 100 s at 100 Pa and then stay for a second, between 100 and 300 °C, so the layer may not form.", "The layer that we call full hides 25% of the face, not counting the face's own groups, and has an opening 8.6 Å wide. Molecules in another form might fill that."]}}}, "precursor_on_a_full_layer": {"Ru(0001)": {"cell": "1.57 nm², with 156 atoms in the slab and its layer, 2×2 k-points and a cutoff of 540 eV", "whole_molecule": {"shortest_distances_Å": {"its H to an inhibitor's O": 2.25}, "height_of_its_Ru_above_the_undisturbed_layer's_highest_heavy_atom_Å": 0.2, "bader_charge_of_the_bound_molecule_e": 0.0, "binding_energy_eV": {"r²SCAN+rVV10": -0.98, "rev-vdW-DF2": -0.86, "optB88-vdW": -1.17, "spread": "0.31 eV (32%)"}, "vibrations": "estimated", "desorption": {"log10_prefactor_per_second_at_250_C": 18.9, "log10_rate_constant_per_second": {"r²SCAN+rVV10": [8.5, 10.5, 11.8], "rev-vdW-DF2": [10.0, 11.7, 12.9], "optB88-vdW": [6.3, 8.7, 10.3], "spread": [3.7, 3.0, 2.6]}}}, "fastest_reaction_by_r²SCAN+rVV10_at_250_C": {"equation": "Ru(EtCp)(dmpd) → C₁₄H₁₉Ru* + H*, by C–H scission", "doubts": ["Some of these results are doubtful; see the notes after them."], "sort": "scission of one of its C–H bonds", "lengths_at_its_top_Å": {"C–H, parting": 1.66}, "barrier_eV": {"r²SCAN+rVV10": 1.73, "rev-vdW-DF2": 1.67, "optB88-vdW": 1.71, "spread": "0.06 eV (3%)"}, "top_eV": {"r²SCAN+rVV10": 0.75, "rev-vdW-DF2": 0.82, "optB88-vdW": 0.54, "spread": "0.28 eV (37%)"}, "reaction_energy_eV": {"r²SCAN+rVV10": 0.33, "rev-vdW-DF2": 0.42, "optB88-vdW": 0.1, "spread": "0.32 eV (97%)"}, "vibrations": "estimated", "log10_prefactor_per_second_at_250_C": 12.9, "notes_on_the_results": {"doubts": ["By r²SCAN+rVV10 at 250 °C its H could return within a second, so its rate holds only if that H is carried off.", "The search moved inhibitors by up to 2.0 Å across the face, and the energies include that. No barrier to those moves was calculated, so the layer may block more than this shows."]}}, "log10_rate_of_the_fastest_reaction_per_site_per_second": {"r²SCAN+rVV10": [-9.1, -7.8, -6.9], "rev-vdW-DF2": [-9.9, -8.4, -7.4], "optB88-vdW": [-6.6, -5.8, -5.2], "spread": [3.3, 2.6, 2.2]}}, "SiOCH": "It wasn't calculated, since this layer isn't shown to stay at any of these temperatures, by any of the methods."}, "precursor_on_a_layer_with_one_molecule_missing": {"Ru(0001)": {"cell": "1.57 nm², with 142 atoms in the slab and its layer, 2×2 k-points and a cutoff of 540 eV", "whole_molecule": {"shortest_distances_Å": {"its H to the face's Ru": 2.5}, "height_of_its_Ru_above_the_undisturbed_layer's_highest_heavy_atom_Å": 2.5, "bader_charge_of_the_bound_molecule_e": -0.02, "binding_energy_eV": {"r²SCAN+rVV10": -1.09, "rev-vdW-DF2": -0.88, "optB88-vdW": -1.17, "spread": "0.29 eV (27%)"}, "vibrations": "estimated", "desorption": {"log10_prefactor_per_second_at_250_C": 18.9, "log10_rate_constant_per_second": {"r²SCAN+rVV10": [7.3, 9.5, 11.0], "rev-vdW-DF2": [9.7, 11.5, 12.7], "optB88-vdW": [6.2, 8.7, 10.3], "spread": [3.5, 2.8, 2.4]}}}, "fastest_reaction_by_r²SCAN+rVV10_at_250_C": {"equation": "Ru(EtCp)(dmpd) → C₁₄H₁₉Ru* + H*, by C–H scission", "doubts": ["Some of these results are doubtful; see the notes after them."], "sort": "scission of one of its C–H bonds", "lengths_at_its_top_Å": {"C–H, parting": 1.55}, "barrier_eV": {"r²SCAN+rVV10": 0.63, "rev-vdW-DF2": 0.68, "optB88-vdW": 0.79, "spread": "0.16 eV (25%)"}, "top_eV": {"r²SCAN+rVV10": -0.46, "rev-vdW-DF2": -0.2, "optB88-vdW": -0.38, "spread": "0.26 eV (57%)"}, "reaction_energy_eV": {"r²SCAN+rVV10": -1.42, "rev-vdW-DF2": -1.06, "optB88-vdW": -1.11, "spread": "0.36 eV (25%)"}, "vibrations": "estimated", "log10_prefactor_per_second_at_250_C": 13.1, "notes_on_the_results": {"doubts": ["By r²SCAN+rVV10 at 250 °C its H could return within a second, so its rate holds only if that H is carried off."]}}, "log10_rate_of_the_fastest_reaction_per_site_per_second": {"r²SCAN+rVV10": [4.2, 3.8, 3.1], "rev-vdW-DF2": [2.5, 1.6, 1.1], "optB88-vdW": [4.1, 3.3, 2.6], "spread": [1.7, 2.2, 2.0]}, "other_reactions": [{"equation": "[C₅H₆O₂]H* + Ru(EtCp)(dmpd) → [C₅H₆O₂]Ru(EtCp)* + Hdmpd, where the inhibitor's group is in square brackets", "r²SCAN+rVV10": {"reaction_energy_with_the_by_product_in_the_gas_eV": 1.88}}]}, "SiOCH": "It wasn't calculated, since this layer isn't shown to stay at any of these temperatures, by any of the methods."}, "comparison": {"about": "These are calculated steps on ideal slabs, and no forecast of whether or where a film grows, even where the methods agree. A rule that we built on such steps called 22 of 50 published cases of selective deposition rightly (44%), where always saying “no selectivity” gets 25. What follows comes from the same states as the rates above. The precursor's uptake is how often an empty site gains it for at least a second. Where the bound molecule stays that long, every collision is assumed to count, less any that a calculated saddle before that state turns back. Otherwise it's the collisions times the chance of its likeliest reaction that leaves its central atom there. It has a range where a product can fall back or carry that atom off, or where the whole molecule, if it ignored its neighbours, would fill most sites but leaves within a second, as the further step that uses that state up takes a second or no time. Where r²SCAN+rVV10 has a by-product leave within that second, its calculated exit is the further step, and gives no range. By our own criterion the inhibitor stays where a lone molecule takes the layer's form within 100 s at 100 Pa, and then can't return to the gas within a second. A form that loses an H to a metal, or an acidic one to a bare metallic nitride's N or a metal's adsorbed O (whose hop to the metal is assumed), stays instead unless it's over 0.2 eV uphill in free energy, with that H adsorbed or gone as H₂ at 0.1 Pa, and always where we lack the H's energy. The layer is then taken to be complete, unless heat removes one of its molecules, or takes one over the top of a scission on a metal (other than a β hydrogen's), within a second, which may only thin it, and the precursor then has no rate. Nor has it where a form that wouldn't last crosses such a top, or loses one of two fragments other than H, sooner than it returns to the gas. Otherwise, where no form stays the surface is taken to be clean, though a few molecules may still break there, and where only another form does, whose layer wasn't calculated, the precursor has no rate. A layer is full by our own cut-off on what a further molecule gains, and a missing molecule's site is as it was before the inhibitor came. Further bonds, cross-links and reactions of a molecule's leftover ligands are left out, and only a few sorts of loss were searched. A form that has given off a by-product is assumed not to return, though on a hydroxylated oxide it might, by taking a neighbouring OH's proton.", "the_inhibitor's_fate": {"Ru(0001)": {"note": "These leave out its decomposition, which has no calculated rate.", "r²SCAN+rVV10": ["stays unless it decomposes", "stays unless it decomposes", "stays unless it decomposes"], "rev-vdW-DF2": ["stays unless it decomposes", "stays unless it decomposes", "stays but may not fill its layer"], "optB88-vdW": ["stays unless it decomposes", "stays unless it decomposes", "stays but may not fill its layer"]}, "SiOCH": {"r²SCAN+rVV10": ["reacts too slowly to stay", "reacts too slowly to stay", "reacts too slowly to stay"], "rev-vdW-DF2": ["reacts too slowly to stay", "reacts too slowly to stay", "reacts too slowly to stay"], "optB88-vdW": ["reacts too slowly to stay", "reacts too slowly to stay", "reacts too slowly to stay"], "HSE06-D3(BJ)": ["reacts too slowly to stay", "reacts too slowly to stay", "reacts too slowly to stay"], "ωB97M-V": ["reacts too slowly to stay", "reacts too slowly to stay", "reacts too slowly to stay"]}}, "log10_of_the_precursor's_uptake_on_Ru(0001)_over_that_on_SiOCH": {"without the inhibitor": {"r²SCAN+rVV10": ["11.2 to 12.7", 11.0, 9.5], "rev-vdW-DF2": ["11.8 to 13.3", 10.9, 9.7], "optB88-vdW": ["7.4 to 8.9", 7.7, 6.8], "spread": [4.4, 3.3, 2.9]}}, "at_250_C": {"the inhibitor": "By r²SCAN+rVV10, on Ru(0001) the inhibitor stays unless it decomposes, and on SiOCH it reacts too slowly to stay. On Ru(0001) no rate is given for the layer's loss by heat or H₂. On SiOCH the inhibitor would react in about 10^4.7 s, so a longer dose or a slightly lower barrier would leave some of it. On SiOCH the inhibitor's own barrier is rough, as its top is no saddle. The film's own surface is like Ru(0001), so in this model further doses of the inhibitor would fare on the film as they do there.", "without the inhibitor": "By r²SCAN+rVV10, on Ru(0001) the precursor binds by 3.2 eV and stays, and is assumed to be taken up at every collision, which is an upper limit, as any barrier on its way in is left out. On Ru(0001) its bound state already has a bond far longer than in the gas, and so is partly reacted. On SiOCH the precursor is taken up by reacting (O–H* + Ru(EtCp)(dmpd) → O–Ru(EtCp)* + Hdmpd), at about 10^-7 s⁻¹. On SiOCH that reaction may have an easier way than the one that is given, so the rate may be too low. Its calculated uptake is at least tenfold faster on Ru(0001) by all 3 methods."}}, "run_times": {"about": "Measured hours of all the calculations that this pair draws on, most of which other records share. A card is a GPU.", "programs": ["dft", "dft", "PET-MAD-S 1.6.0", "dft-python", "simple-dftd3 1.7"], "r²SCAN+rVV10": {"core_hours": 1991.6, "card_hours": 0.28}, "rev-vdW-DF2": {"core_hours": 247.37}, "optB88-vdW": {"core_hours": 307.8}, "HSE06-D3(BJ)": {"core_hours": 5.94, "card_hours": 0.1}, "ωB97M-V": {"core_hours": 22.35, "card_hours": 0.24}, "searches, and other runs": {"core_hours": 603.04, "card_hours": 0.32}}}